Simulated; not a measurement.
{"material": "amorphous Ge₂₄Sb₁₃Te₆₃", "nominal_atomic_percent": {"Ge": 24.0, "Sb": 13.0, "Te": 63.0}, "how_its_cells_were_made": "A learned potential (a NEP) cooled 6 melts of about 101 atoms (starting temperature 1200 K) at 0.7 K/ps, under 0.3 GPa, and another, PET-MAD, annealed them. VASP, in r²SCAN+rVV10 without spin, then relaxed each glass's atoms and volume at 0 K. The melts were cooled under a load, which was chosen to bring six trial glasses near their measured densities. So fast a quench leaves more disorder than a real glass has, and the composition may really crystallise or unmix.", "cell": "Number 3 of 4. One cell's values scatter about the glass's.", "atoms_in_the_cell": {"Ge": 24, "Sb": 14, "Te": 64}, "structure": {"method": "A learned potential's quench, last relaxed in r²SCAN+rVV10 by our DFT code.", "cubic_cell_side_angstrom": 15.137, "positions_angstrom": {"Ge": [[0.69, 8.59, 14.4], [0.98, 5.65, 0.83], [13.55, 8.7, 3.72], [0.35, 10.87, 11.35], [9.84, 15.13, 0.42], [4.38, 10.3, 3.29], [2.05, 2.62, 5.6], [14.54, 2.85, 12.83], [5.33, 6.03, 14.25], [0.4, 14.71, 6.7], [11.96, 11.89, 10.9], [10.49, 6.56, 3.07], [4.83, 6.99, 9.78], [8.72, 2.64, 9.68], [3.69, 14.16, 4.43], [4.83, 5.64, 7.35], [3.45, 3.32, 10.97], [14.74, 12.06, 13.38], [1.1, 2.12, 1.6], [10.78, 1.9, 1.8], [12.73, 12.84, 1.48], [12.99, 12.88, 4.02], [8.81, 7.65, 10.56], [0.63, 11.03, 5.82]], "Sb": [[14.68, 3.57, 8.82], [8.36, 8.02, 14.39], [8.84, 14.19, 8.86], [14.57, 12.68, 8.2], [5.48, 0.49, 11.12], [5.09, 10.35, 14.46], [10.95, 4.82, 7.19], [6.71, 12.02, 5.85], [6.92, 13.02, 1.76], [9.94, 10.3, 8.0], [1.6, 7.17, 5.73], [7.7, 7.44, 5.58], [11.45, 5.05, 11.4], [4.15, 5.46, 3.26]], "Te": [[1.55, 3.55, 14.46], [11.78, 3.91, 0.46], [7.28, 9.34, 7.73], [12.84, 10.03, 1.39], [6.41, 14.58, 4.46], [4.71, 3.63, 5.37], [10.15, 8.82, 1.75], [10.55, 7.5, 5.55], [1.2, 1.89, 10.86], [4.37, 7.8, 5.68], [8.11, 1.4, 7.37], [3.66, 1.32, 2.05], [14.26, 1.84, 6.51], [8.28, 0.71, 11.51], [11.13, 6.89, 9.14], [9.41, 11.37, 10.59], [5.1, 2.46, 9.11], [3.49, 9.35, 9.15], [14.9, 15.14, 0.49], [6.07, 13.35, 8.76], [7.14, 10.34, 3.57], [3.71, 11.68, 5.62], [2.77, 5.82, 11.02], [5.91, 11.14, 10.61], [0.52, 10.98, 0.46], [5.09, 3.59, 1.34], [14.25, 5.31, 11.65], [4.76, 2.46, 13.05], [7.27, 0.21, 0.01], [2.76, 7.51, 0.49], [9.3, 2.71, 3.82], [7.77, 5.05, 11.07], [1.28, 4.76, 3.28], [12.65, 5.16, 3.0], [9.61, 12.63, 6.37], [4.14, 12.46, 1.43], [11.42, 2.79, 9.42], [6.05, 8.24, 12.37], [13.42, 9.86, 10.13], [12.12, 11.93, 13.53], [2.03, 4.37, 7.69], [7.94, 5.03, 13.92], [8.31, 5.07, 2.71], [7.76, 11.15, 14.62], [13.62, 5.27, 6.58], [6.21, 7.47, 1.32], [11.46, 15.1, 13.46], [7.5, 5.23, 7.33], [0.4, 13.59, 4.28], [4.35, 12.38, 12.56], [0.68, 14.38, 13.09], [12.65, 14.15, 9.73], [13.95, 7.04, 0.44], [0.95, 8.71, 8.04], [1.92, 8.96, 12.07], [1.09, 9.33, 3.69], [1.61, 12.7, 9.96], [12.95, 1.1, 3.04], [12.89, 10.67, 5.51], [11.63, 14.85, 5.11], [10.64, 7.96, 12.49], [10.11, 13.0, 1.9], [2.94, 0.28, 6.91], [10.64, 2.63, 13.19]]}}, "density": {"method": "The volume that VASP's r²SCAN+rVV10 gave after the learned potential's quench.", "known_error": "It was about 4% under the measured density in 32 chalcogenide glasses and films.", "g_per_cm3": 5.56}, "thermal_conductivity": {"method": "Calculated by the harmonic theory of Allen and Feldman, in r²SCAN+rVV10 without spin, by our plane-wave PAW DFT code. That relaxed the cell's atoms again at its volume, to 0.003 eV/Å, and found its force constants by perturbation theory, at 300 eV and Γ. They were interpolated to 4×4×4 wavevectors. The long-ranged forces of the Born charges are left out in this cell, where the filled and empty levels at that k-point, which may be a defect's, lie within 0.5 eV, and the levels there are smeared by 0.05 eV. A mode's diffusivity sums its couplings to the others by the heat flux, and we gave that sum's delta function a Gaussian's standard deviation of 0.28 meV, which is four spacings of the lower half of the modes. The modes have Bose–Einstein statistics, and the structure is frozen at every temperature. Anharmonicity, the long free paths of sound waves, any electrons' heat and a film's interfaces are left out. In this cell, the few modes under 5 cm⁻¹ are counted as carrying no heat, since the interpolation doesn't give them reliably. We do that in any cell where they would carry over a tenth of it.", "known_error": "It usually reads low, and it failed its check on changes. For about 35 chalcogenide glasses and films at room temperature, it gave a median of about 0.75 of the measured value, and 0.6 to 1.15 for eight in ten. Most bulk selenides read about 0.7, as did Ge₂Sb₂Te₅, the best-measured film, while one laboratory's films and two Te-rich glasses mostly read high. It followed the changes among bulk Ge–Ga–Se glasses, but among like tellurides it did worse than assuming none. Other temperatures are unchecked, and many such glasses soften or crystallise below 600 K.", "cautions": ["Some of these results are doubtful; see the notes after them."], "at_300_k_w_per_m_k": 0.148, "along_x_y_and_z_at_300_k_w_per_m_k": null, "by_temperature_w_per_m_k": {"100 K": 0.139, "150 K": 0.145, "200 K": 0.147, "250 K": 0.148, "300 K": 0.148, "400 K": 0.149, "500 K": 0.149, "600 K": 0.149}, "notes_on_the_results": {"cautions": ["In this cell, some interpolated modes away from Γ are imaginary, and are left out.", "With the modes under 5 cm⁻¹ left in, halving or doubling the Gaussian changes the value at 300 K by 16% in this cell. Without them its effect is untested."]}}, "notes_on_the_results": {"remarks": ["2 of the 6 melts ended with crystallites or stacked layers, and are left out."]}, "run_times": ["r²SCAN+rVV10 relaxation, perturbation theory and Allen–Feldman sums in our DFT code (102 atoms): 4,235 s on 16 vCPUs (Intel Xeon)."]}